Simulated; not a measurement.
{"title": "On SnF₄(001), one Sn atom takes 1 hfac in exchange for the surface's halide", "sort": "ligand exchange", "process": "A model of a step in thermal atomic layer etching. Materials and reagents are varied systematically, so this pair needn't be a known or workable etch.", "surface": "SnF₄(001). The reacting atom is one of the top Sn atoms, chosen for its low coordination. It starts with 6 F as neighbours, of which 2 F are terminal.", "notation": "Each energy is that of its equation's right side less the left, so it's negative where energy is released. What isn't in square brackets is a gas. hfac is hexafluoroacetylacetonate.", "series": [{"series": "On fluorides and fluorinated surfaces, a metal atom takes 1 hfac in exchange for the surface's halide", "what_changes": "the surface", "here": "SnF₄(001)"}, {"series": "On SnF₄(001), one Sn atom takes 1 of an anionic ligand in exchange for the surface's halide", "what_changes": "the ligand", "here": "hfac"}, {"series": "On SnF₄(001), one Sn atom takes one hfac after another", "what_changes": "their number", "here": 1}], "method": {"slab": "The slab was cut from the crystal, at r²SCAN+rVV10's lattice, as a stoichiometric and nonpolar one whose ending the learned potential PET-MAD chose. Both its sides were relaxed in r²SCAN+rVV10 before its lowest atoms were held. For this record DFT relaxed all but the 40 held atoms of the slab's 150 (Sn₃₀F₁₂₀), in a periodic cell of 12.84 by 12.84 Å at 90° (1.65 nm²) that is 30 Å high.", "dft": "Plane-wave PAW DFT in our DFT code, with a cutoff of 570 eV (around which the plane waves fade out), the Γ point alone, Gaussian smearing of 0.02 eV and a dipole correction. Each gas is one molecule in a box, at the same cutoff. Structures were converged on r²SCAN+rVV10's own forces, to 0.03 eV/Å unless a doubt says otherwise, by our optimiser, in which a learned potential only chooses the next point. Each energy is then a single point with a search for lower electronic states, magnetic ones included. The values in HSE06-D3(BJ), rev-vdW-DF2, RPBE and ωB97M-V are such single points on r²SCAN+rVV10's structures, and not those methods' own minima or saddles. RPBE has no dispersion term, so can put a state that dispersion binds, as it does a large adsorbed molecule, far too high.", "search": "Each changed surface was searched with the potential PET-MAD-S 1.6, learned from r²SCAN without spin, with D3(BJ) added, in 144 to 480 relaxations from random starts, short hot dynamics, ligands placed anew and hops of anions. Only forms in which every ligand is whole and bonded to the reacting atom, and no other metal atom has moved by over 1.6 Å, were counted. Those counts include a deeper search, from new starts and with more moves of anions, for the surface without its Sn atom and 4 F. The vacancy was also searched without the limit on moves, which gained 0.1 eV at most. Molecules' shapes and spins were searched with the learned potential OrbMol-v2. DFT relaxed the lowest one or few of each, and its own lowest is given. A lower form may exist.", "crystal": "The bulk crystal is SnF₄ in the space group I4/mmm, relaxed in r²SCAN+rVV10, with a 6×6×7 mesh of k-points."}, "known_errors": ["This sort missed our check against the temperatures at which chlorosilanes and TiCl₄ begin to etch fluoride powders, which tests only an order. Over 17 cases, the energy of an atom's whole removal from one flat face in r²SCAN+rVV10 put 28 of 38 like pairs (74%) in the measured order, where the mark was 75% and chance gives 50%. Those cases rest on seven slabs, and no other ligand or sort of surface was tested.", "A search with twice the effort and another seed led DFT to a form of one of the changed surfaces over 0.1 eV lower in 11 of 46 repeated cases (by up to 1.33 eV). Those repeats were made without any deeper search. On halides, slabs with 1.5 to 2.1 times the atoms changed 12 cases' energies by 0.076 eV on average (2.1% of their mean size), and by at most 0.22. VASP, on the same structures and where it found the same total moments, changed 26 cases' energies by 0.035 eV on average (1.3% of their mean size), and by at most 0.18. A finer k-mesh changed 24 cases' energies by 0.007 eV on average (0.2% of their mean size), and by at most 0.08.", "With two or more ligands on the atom, one search alone can miss a far lower form. ", "Molecules and crystals passed our check of the changes between like cases, against measured or tabulated enthalpies, which include the vibrations that these energies lack. r²SCAN+rVV10's mean errors, with their shares of the enthalpies' mean size, were 0.17 eV (5%) for 19 sublimations of halides, 0.10 eV (9%) for 13 gaseous dimers and adducts, 0.31 eV (33%) for 9 gas reactions that each exchange two to four F for Cl (half of it from InF₃ alone) and 0.33 eV (35%) for 4 reactions that form gaseous acetylacetonates. In the first two groups its values mostly lie above the enthalpies. On r²SCAN+rVV10's structures the four shares were 4, 8, 50 and 52% in HSE06-D3(BJ); 11, 10, 39 and 46% in rev-vdW-DF2; 43, 42, 41 and 53% in RPBE; 4, 5, 35 and 24% in ωB97M-V.", "Energies are electronic ones, extrapolated to no smearing, with no zero-point, thermal or entropy terms and no spin–orbit coupling. They hold for this slab and coverage, and the slab's size wasn't varied for this case.", "These are differences between minima. No barrier was calculated, nor any decomposition of the ligands, and each gas is the one written molecule, though some would condense or form larger ones."], "values": [{"quantity": "energy to take up the last ligand from its acid", "definition": "[the starting surface] + Hhfac → [the surface with 1 hfac on its Sn atom and 1 F fewer] + HF", "eV": {"r²SCAN+rVV10": -0.04, "HSE06-D3(BJ)": 0.16, "rev-vdW-DF2": 0.14, "RPBE": 1.02, "ωB97M-V": -0.04}, "agreement": "The 4 methods with dispersion disagree on the sign, and span 0.20 eV. RPBE, without dispersion, has the opposite sign to r²SCAN+rVV10."}, {"quantity": "energy for the atom to leave with its ligands", "definition": "[the surface with 1 hfac on its Sn atom and 1 F fewer] → [the surface without its Sn atom and 4 F] + SnF₃(hfac)", "eV": {"r²SCAN+rVV10": 4.38, "HSE06-D3(BJ)": 3.72, "rev-vdW-DF2": 3.05, "RPBE": 0.59, "ωB97M-V": 4.14}, "agreement": "The 4 methods with dispersion agree on the sign, and span 1.33 eV, or 30% of r²SCAN+rVV10's value. RPBE, without dispersion, has the same sign as r²SCAN+rVV10."}, {"quantity": "energy for the atom to leave as its plain halide", "definition": "[the starting surface] → [the surface without its Sn atom and 4 F] + SnF₄", "eV": {"r²SCAN+rVV10": 4.56, "HSE06-D3(BJ)": 4.04, "rev-vdW-DF2": 3.28, "RPBE": 1.47, "ωB97M-V": 4.3}, "agreement": "The 4 methods with dispersion agree on the sign, and span 1.28 eV, or 28% of r²SCAN+rVV10's value. RPBE, without dispersion, has the same sign as r²SCAN+rVV10."}, {"quantity": "energy of the whole removal from this site", "definition": "[the starting surface] + Hhfac → [the surface without its Sn atom and 4 F] + SnF₃(hfac) + HF", "eV": {"r²SCAN+rVV10": 4.34, "HSE06-D3(BJ)": 3.88, "rev-vdW-DF2": 3.19, "RPBE": 1.6, "ωB97M-V": 4.1}, "agreement": "The 4 methods with dispersion agree on the sign, and span 1.15 eV, or 26% of r²SCAN+rVV10's value. RPBE, without dispersion, has the same sign as r²SCAN+rVV10."}, {"quantity": "energy of the whole removal from the bulk crystal", "definition": "[one Sn atom's share of the bulk crystal] + Hhfac → SnF₃(hfac) + HF", "eV": {"r²SCAN+rVV10": 1.9, "HSE06-D3(BJ)": 1.58, "rev-vdW-DF2": 1.38, "RPBE": 0.43, "ωB97M-V": 1.76}, "agreement": "The 4 methods with dispersion agree on the sign, and span 0.52 eV, or 27% of r²SCAN+rVV10's value. RPBE, without dispersion, has the same sign as r²SCAN+rVV10."}], "states": {"about": "All of these are r²SCAN+rVV10's, unless a key names another method. An atom's number is its place in the cell, and a bonded neighbour is any atom within about 1.3 times the sum of the covalent radii. A slab's gap and edges are those of the whole thin slab at its k-points, surface states and underside included, so they aren't the material's own. Where a molecule has no bound empty level, its LUMO is a state of its box. The dipole is the whole cell's, and is positive where its positive end is on top. Numbers differ from state to state. Positions are those of the reacting atom, its ligands and their bonded neighbours, or of the atoms around a vacancy, with the vacuum along +z.", "each": [{"state": "the starting surface", "formula": "Sn₃₀F₁₂₀", "bonded_neighbours_Å": {"Sn13": "F79 1.87, F80 1.89, F78 2.03, F83 2.03, F117 2.03, F92 2.03"}, "bonds_that_tie_it_to_the_surface_Å": {"Sn13": [2.03, 2.03, 2.03, 2.03]}, "bader_charges_e": {"Sn13": 2.87}, "gap_eV": {"r²SCAN+rVV10": 4.47, "HSE06-D3(BJ)": 5.94}, "band_edges_from_the_vacuum_eV": {"r²SCAN+rVV10": {"highest_filled": -11.32, "lowest_empty": -6.85}, "HSE06-D3(BJ)": {"highest_filled": -12.55, "lowest_empty": -6.61}}, "dipole_e_Å": 0.0, "positions_Å": "Sn13 6.42 0.00 15.54; F78 7.06 1.93 15.56; F79 6.42 0.00 17.41; F80 6.42 0.00 13.65; F83 8.35 -0.64 15.56; F92 5.78 -1.93 15.56; F117 4.49 0.64 15.56"}, {"state": "the surface with 1 hfac on its Sn atom and 1 F fewer", "formula": "Sn₃₀C₅HO₂F₁₂₅", "other_starts_relaxed_by_dft_lie_higher_by_eV": [0.0, 0.0, 0.46], "bonded_neighbours_Å": {"Sn13": "F79 1.91, F116 2.07, F91 2.07, F82 2.08, F78 2.08, O162 2.10, O150 2.10"}, "bonds_that_tie_it_to_the_surface_Å": {"Sn13": [2.07, 2.07, 2.08, 2.08]}, "ligands'_bonds_to_metal_atoms_Å": ["hfac: O150–Sn13 2.10, O162–Sn13 2.10"], "rise_from_its_starting_place_Å": 0.22, "bader_charges_e": {"Sn13": 2.82, "O150": -1.19, "O162": -1.19, "sum over the ligands": -0.57}, "gap_eV": {"r²SCAN+rVV10": 2.39, "HSE06-D3(BJ)": 3.19}, "band_edges_from_the_vacuum_eV": {"r²SCAN+rVV10": {"highest_filled": -8.46, "lowest_empty": -6.07}, "HSE06-D3(BJ)": {"highest_filled": -9.02, "lowest_empty": -5.83}}, "dipole_e_Å": 0.73, "positions_Å": "Sn13 6.41 0.00 15.76; F78 7.24 1.88 15.43; F79 6.40 -0.01 13.85; F82 8.41 -0.47 15.43; F91 5.60 -1.88 15.46; F116 4.42 0.47 15.46; O150 5.82 1.22 17.36; C151 6.22 1.24 18.57; C152 5.69 2.42 19.41; F153 5.14 3.35 18.65; F154 6.68 2.95 20.13; F155 4.76 1.95 20.25; C156 6.99 0.28 19.20; C157 7.28 -0.91 18.57; C158 7.88 -2.05 19.41; F159 8.90 -1.58 20.15; F160 6.94 -2.51 20.24; F161 8.31 -3.04 18.66; O162 7.03 -1.22 17.36; H163 7.26 0.42 20.24"}, {"state": "Hhfac", "formula": "C₅H₂O₂F₆", "bonded_neighbours_Å": {"H1": "O14 1.01"}, "bader_charges_e": {"H1": 0.65, "O14": -1.16}}, {"state": "HF", "formula": "HF", "bonded_neighbours_Å": {"H1": "F2 0.92"}, "bader_charges_e": {"H1": 0.72, "F2": -0.72}}, {"state": "the surface without its Sn atom and 4 F", "formula": "Sn₂₉F₁₁₆", "other_starts_relaxed_by_dft_lie_higher_by_eV": [0.0, 0.07, 0.16], "bonded_neighbours_Å": {"F82": "Sn4 1.90", "F78": "Sn21 1.90", "F77": "Sn10 1.86", "F79": "Sn20 1.90", "Sn21": "F113 1.88, F78 1.90, F114 1.92, F123 2.08, F112 2.10, F143 2.13", "Sn15": "F92 1.86, F93 1.88, F102 2.00, F124 2.01, F91 2.04", "Sn10": "F77 1.86, F70 1.88, F67 2.00, F68 2.01, F69 2.04", "Sn20": "F105 1.89, F79 1.90, F111 2.02, F75 2.03, F99 2.04, F110 2.04"}, "gap_eV": {"r²SCAN+rVV10": 3.42, "HSE06-D3(BJ)": 4.88}, "dipole_e_Å": 0.05, "positions_Å": "Sn10 7.72 16.62 15.20; Sn15 5.11 9.08 15.18; Sn20 5.14 15.41 11.73; Sn21 2.71 14.12 15.61; F77 7.22 15.30 16.40; F78 4.50 13.52 15.63; F79 5.30 15.49 13.62; F82 8.34 12.18 15.63"}, {"state": "SnF₃(hfac)", "formula": "SnC₅HO₂F₉", "bonded_neighbours_Å": {"Sn1": "F2 1.89, F3 1.89, F4 1.90, O5 2.06, O17 2.12"}, "bader_charges_e": {"Sn1": 2.71, "F2": -0.7, "F3": -0.7, "F4": -0.7, "O5": -1.2, "O17": -1.18}, "homo_lumo_gap_eV": {"r²SCAN+rVV10": 3.58, "HSE06-D3(BJ)": 4.44}, "positions_Å": "Sn1 8.23 10.89 7.99; F2 9.14 12.54 8.01; F3 6.42 10.72 8.50; F4 8.01 10.71 6.11; O5 9.35 9.15 7.92; C6 9.91 8.51 8.87; C7 10.62 7.25 8.36; F8 9.75 6.45 7.75; F9 11.20 6.56 9.36; F10 11.57 7.59 7.49; C11 9.93 8.81 10.22; C12 9.30 9.96 10.72; C13 9.37 10.27 12.22; F14 10.02 9.31 12.90; F15 10.01 11.42 12.41; F16 8.14 10.37 12.72; O17 8.66 10.82 10.06; H18 10.45 8.16 10.90"}, {"state": "SnF₄", "formula": "SnF₄", "bonded_neighbours_Å": {"Sn1": "F5 1.88, F4 1.88, F2 1.88, F3 1.88"}, "bader_charges_e": {"Sn1": 2.72, "F5": -0.68}}]}, "run_times": ["r²SCAN+rVV10 relaxation in our DFT code, with the learned potential PET-MAD choosing the steps, 14 runs (145 to 163 atoms): 55 to 297 s each on 16 vCPUs (AMD EPYC, Intel Xeon).", "r²SCAN+rVV10 single point in our DFT code, with a search for lower electronic states, 14 runs (145 to 163 atoms): 74 to 197 s each on 16 vCPUs (AMD EPYC, AMD EPYC 9755, Intel Xeon).", "search for low forms with the learned potential PET-MAD and D3(BJ), 5 runs (145 to 163 atoms): 1,946 to 8,498 s each on 16 vCPUs (AMD EPYC, Intel Xeon).", "search for low forms with the learned potential PET-MAD and D3(BJ) (150 atoms): 3,029 s on 32 vCPUs (AMD EPYC).", "rev-vdW-DF2 single point in our DFT code, with a search for lower electronic states, 4 runs (145 to 163 atoms): 54 to 90 s each on 16 vCPUs (AMD EPYC).", "RPBE single point in our DFT code, with a search for lower electronic states, 4 runs (145 to 163 atoms): 41 to 105 s each on 16 vCPUs (AMD EPYC).", "HSE06-D3(BJ) single point in our DFT code, with a search for lower electronic states, 3 runs (145 to 163 atoms): 19 to 20 s each on one H200.", "ωB97M-V single point in our DFT code, with a search for lower electronic states, 3 runs (145 to 163 atoms): 34 to 46 s each on one H200.", "search for a molecule's low forms with the learned potential OrbMol-v2, 4 runs (2 to 18 atoms): 13 to 82 s each on 8 vCPUs (AMD EPYC, Intel Xeon).", "r²SCAN+rVV10 relaxation of a molecule in our DFT code, with the learned potential OrbMol-v2 choosing the steps, 4 runs (2 to 18 atoms): 12 to 52 s each on 16 vCPUs (AMD EPYC, Intel Xeon).", "r²SCAN+rVV10 single point of a molecule in our DFT code, with a search for lower electronic states, 2 runs (15 to 18 atoms): 29 to 111 s each on 16 vCPUs (AMD EPYC).", "rev-vdW-DF2 single point of a molecule in our DFT code, with a search for lower electronic states, 2 runs (15 to 18 atoms): 20 to 76 s each on 16 vCPUs (AMD EPYC, Intel Xeon).", "RPBE single point of a molecule in our DFT code, with a search for lower electronic states, 2 runs (15 to 18 atoms): 13 to 26 s each on 16 vCPUs (AMD EPYC, Intel Xeon).", "HSE06-D3(BJ) single point of a molecule in our DFT code, with a search for lower electronic states, 2 runs (5 to 15 atoms): 10 to 19 s each on one H200.", "ωB97M-V single point of a molecule in our DFT code, with a search for lower electronic states, 2 runs (5 to 15 atoms): 13 to 22 s each on one H200.", "r²SCAN+rVV10 single point of a molecule in our DFT code, with a search for lower electronic states, 2 runs (2 to 5 atoms): 32 to 35 s each on 8 vCPUs (AMD EPYC).", "rev-vdW-DF2 single point of a molecule in our DFT code, with a search for lower electronic states, 2 runs (2 to 5 atoms): 18 to 20 s each on 8 vCPUs (AMD EPYC).", "RPBE single point of a molecule in our DFT code, with a search for lower electronic states, 2 runs (2 to 5 atoms): 9 to 10 s each on 8 vCPUs (AMD EPYC).", "HSE06-D3(BJ) single point of a molecule in our DFT code, with a search for lower electronic states (2 atoms): 19 s on 8 vCPUs (AMD EPYC).", "ωB97M-V single point of a molecule in our DFT code, with a search for lower electronic states (2 atoms): 66 s on 8 vCPUs (AMD EPYC).", "HSE06-D3(BJ) single point of a molecule in our DFT code, with a search for lower electronic states (18 atoms): 93 s on 16 vCPUs (Intel Xeon).", "ωB97M-V single point of a molecule in our DFT code, with a search for lower electronic states (18 atoms): 140 s on 16 vCPUs (AMD EPYC).", "HSE06-D3(BJ) single point in our DFT code, with a search for lower electronic states (145 atoms): 587 s on 16 vCPUs (Intel Xeon 6975P-C).", "ωB97M-V single point in our DFT code, with a search for lower electronic states (145 atoms): 1,337 s on 16 vCPUs (AMD EPYC).", "r²SCAN+rVV10 single point of the bulk crystal in our DFT code, with a search for lower electronic states (5 atoms): 7 s on 16 vCPUs (AMD EPYC).", "rev-vdW-DF2 single point of the bulk crystal in our DFT code, with a search for lower electronic states (5 atoms): 5 s on 16 vCPUs (AMD EPYC).", "RPBE single point of the bulk crystal in our DFT code, with a search for lower electronic states (5 atoms): 6 s on 16 vCPUs (AMD EPYC).", "HSE06-D3(BJ) single point of the bulk crystal in our DFT code, with a search for lower electronic states (5 atoms): 16 s on one H200.", "ωB97M-V single point of the bulk crystal in our DFT code, with a search for lower electronic states (5 atoms): 18 s on one H100."]}